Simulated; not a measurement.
{"formula": "SrCN2", "space_group": "Pnma", "property": "point defect", "of": {"defect": "La on Sr's site"}, "method": {"name": "r²SCAN supercell at one k-point, searched from several starting structures in PBEsol, corrected for its size, and set against HSE06's band edges", "program": "VASP 6.6.1, with our DFT code for the band edges and the permittivity, and pydefect 0.10.1 for the correction"}, "notes": ["Charges from +1 to −1 were calculated, in a supercell of 64 atoms whose images lie 9.6 Å apart. There, at one mean-value k-point, away from Γ, VASP relaxed eleven defect structures with PBEsol, and then, with r²SCAN, the best at each charge that the defect held. A relaxation stops, often at its first step in the second functional, once it is predicted to gain under 4 meV more in the first or 8 meV in the second, and that gain is counted. One that runs out of steps may have up to 50 meV left. The size correction (after Kumagai and Oba) uses a static permittivity of 6.3 to 8.7 by axis.", "Where La has a partly filled d or f shell, its levels are less sure, since r²SCAN misplaces such a shell.", "The remaining notes are on the crystal's structure and ground state.", "The gap in r²SCAN is typically 20 to 30% too narrow, by our tests."], "caution": "Some of these results are doubtful; see the notes after them.", "values": {"host_band_gap_eV": 4.84, "stable_charges": null, "transition_levels": [{"charges": "+1/0", "above_valence_band_eV": null, "below_conduction_band_eV": null}, {"charges": "0/-1", "above_valence_band_eV": null, "below_conduction_band_eV": null}], "formation_energy_with_fermi_level_at_valence_band_top_eV": {"+1": -2.77, "0": null, "-1": 5.35}, "formation_energy_with_fermi_level_in_mid_gap_eV": null, "growth_for_these_energies": {"favours_the_defect": "most", "chemical_potentials_from_elements_at_0_K_eV": {"La": -2.03, "Sr": -1.87}, "in_equilibrium_with": ["elemental C", "N₂ gas at 1000 K and 1 bar", "solid LaN from our own calculations"]}, "unpaired_electrons": {"+1": 0, "0": 1, "-1": 0}}, "structure": {"cell": {"a": 12.448, "b": 3.966, "c": 5.401}, "sites": [["Sr", "4c", 0.1308, 0.25, 0.1131], ["C", "4c", 0.377, 0.25, 0.1143], ["N", "4c", 0.3274, 0.25, 0.9168], ["N", "4c", 0.4234, 0.25, 0.3151]], "relaxed_in": "r²SCAN", "starting_structure": "a calculated one from the Materials Project"}, "ground_state": {"method": "r²SCAN", "program": "our DFT code", "energy_above_hull_meV_per_atom": 0, "magnetic_order": "none"}, "notes_on_the_results": {"notes": ["Aligned by the mean electrostatic potential, HSE06's valence-band top lies 0.51 eV below r²SCAN's, and its conduction-band bottom 0.30 eV above r²SCAN's, whose gap is 4.02 eV with the supercell's settings. Unless it is said below, a deep level stays put while those edges move, so its depth changes by that edge's shift.", "The charges' crossing (+1/−1) lies 4.06 eV above the valence-band top.", "At a charge of +1, it has 6 N at 2.51 to 2.58 Å and 1 C at 3.02 Å, where Sr had 6 N at 2.61 to 2.67 Å and 1 C at 3.06 Å. At a charge of −1, it has 6 N at 2.35 to 2.79 Å and 2 C at 2.59 to 3.12 Å, where Sr had 6 N at 2.61 to 2.67 Å and 1 C at 3.06 Å, and lies 0.4 Å off the site. At a charge of 0 the defect has the localised electron. 26% of its orbital is on one N, with 25% on one La, 20% on one C and 16% on another N nearby. The first N's bond to C, of 1.22 Å, lengthens by 0.05 Å, and its 3 bonds to Sr, of 2.63 to 2.68 Å, shorten by between 0.03 and 0.12 Å. At one C, the angle between its two bonds closes from 177° to 149°.", "The following capture's numbers are only for information, and aren't settled, since the energy of one of its two charges isn't. At a charge of 0 the defect can capture a hole from the valence-band top, which frees 3.37 eV. The atoms then move, by 3.1 amu^½ Å in mass-weighted distance, and give 1.92 eV to phonons, so the emission peaks at 1.44 eV. Of that relaxation, 0.30 eV is the correction for the cell's size, mostly for the ions' polarisation beyond it. The motion and its forces are only those within the cell. By the forces that set off that motion, the phonons' mean energy is 92 meV, and so the Huang–Rhys factor is 21. That makes the band 0.99 eV wide at half its height in the cold, and 1.02 eV at 300 K. The two states' parabolas cross 0.27 eV up, which is the classical barrier to capture without light. Any error in HSE06's gap passes into these energies.", "At a charge of 0 the electron is loosely trapped. In our tests such ones came out up to 1.1 eV deeper than in HSE06, so that charge's energy and levels aren't settled. That charge may be the lowest in mid-gap, so the energy there isn't settled.", "These numbers aren't settled, and are only for information. The charges that came out stable are +1, 0 and −1. With the Fermi level at the valence-band top, the formation energy came out at 0.60 eV at a charge of 0. A localised carrier's energy is from an orbital of the distorted cell without it, and moves with its band edge from r²SCAN to HSE06. Counted from the valence-band top, the runs put the level (+1/0) at 3.37 eV and the level (0/−1) at 4.75 eV. In mid-gap the formation energy came out at −0.35 eV.", "N₂ is taken as no richer than at 1000 K and 1 bar, and all else is at 0 K. With the Fermi level less than 2.77 eV above the valence-band top its energy is below zero, so it would form until it had pushed the Fermi level back.", "Only the nearest neighbours are listed, so longer bonds may be left out. HSE06 often makes so wide a gap too narrow, by a few tenths of an eV or, in the widest, by over 2 eV, so levels may lie further from one edge or both than is given, and one just inside the true gap may be missed. The edges' error also passes into the formation energies of charged states, and of those with a shallow or localised carrier."], "on_the_method": {"known_error": "Twenty donors' levels were 0.15 eV from measured ones on average, but the seven deeper than 0.1 eV were 0.4 off and the worst 1.4; formation energies were 0.5 eV off for Schottky and Frenkel pairs, nearly all in halides, and a like calculation of neutral oxygen vacancies was 0.8 eV off."}}, "run_times": {"this_property": ["Our DFT code, r²SCAN single point (16 atoms, 40 k-points): 4 s on 4 vCPUs (Intel Xeon 6975P-C).", "Our DFT code, HSE06 single point with band energies (16 atoms, 30 k-points, bands at 4 k-points): 36 s on 16 vCPUs (AMD EPYC).", "Our DFT code, r²SCAN single point with band energies (16 atoms, 72 k-points, bands at 4 k-points): 8 s on 4 vCPUs (AMD EPYC 9R45).", "Our DFT code, r²SCAN DFPT Γ-point phonons, permittivity and Born charges with their ground state (16 atoms, 40 k-points, further k-points of its own for the field's response): 26 s on 16 vCPUs (AMD EPYC).", "pydefect, finite-size charge corrections, 18 runs: 2 to 3 s each on 4 vCPUs, summing to 46 s.", "Its runs, timed or not, include those on the perfect crystal, and any on an element, but not those behind its hull of competing phases."]}}